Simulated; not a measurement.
{"formula": "La3CoAg", "space_group": "C2/m", "property": "Bader charges", "method": {"name": "r²SCAN, with Bader's analysis of the density", "program": "our DFT code", "known_error": "In our tests on over 100 crystals, our DFT code's and VASP's mean charges of an element differed by 0.01 e in the median, and by about 0.3 e at most, in perchlorates, where our DFT code's match a calculation with all the electrons."}, "notes": ["A Bader charge is not an oxidation state: in a salt it's usually smaller, and in an alloy it also counts how the atoms share the space.", "Our own script averages the atoms' charges, and gives any maximum of the density on a bond between two like atoms of a non-metal or metalloid to those atoms.", "Electrons between the atoms, as in an electride, count as an atom's unless the density has a maximum there.", "The remaining notes are on the crystal's structure and ground state.", "r²SCAN puts the magnetic metals Cr, Fe and Co too low in energy beside many of their compounds, so one that has been made can seem unstable, most of all where that element is among its competing phases."], "caution": "The crystal's structure or ground state is in some doubt; see the notes after the results.", "structure": {"cell": {"a": 12.39, "b": 5.495, "c": 9.114, "beta": 115.03}, "sites": [["La", "4i", 0.0971, 0, 0.2416], ["La", "4i", 0.1674, 0, 0.6571], ["La", "4i", 0.3754, 0, 0.0917], ["Co", "4i", 0.1274, 0, 0.9406], ["Ag", "4i", 0.4024, 0, 0.5421]], "relaxed_in": "r²SCAN", "starting_structure": "a calculated one from the Alexandria database"}, "values": {"mean_charges_e": {"La": 0.94, "Co": -1.48, "Ag": -1.33}, "mean_basin_volumes_Å3": {"La": 27.8, "Co": 23.8, "Ag": 33.3}}, "ground_state": {"method": "r²SCAN", "program": "our DFT code", "energy_above_hull_meV_per_atom": 67, "magnetic_order": "none"}, "notes_on_the_results": {"notes": ["The remaining notes are on the crystal's structure and ground state.", "The crystal lies 67 meV per atom above another structure of this formula, one built by analogy with a form of La₃RuAg, in space group Pnma."]}, "run_times": {"this_property": ["Our DFT code, r²SCAN single point with Bader charges (10 atoms, 384 k-points): 25 s on 16 vCPUs (AMD EPYC)."]}}